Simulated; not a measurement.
{"formula": "Sr2Ni2In", "space_group": "Immm", "property": "electric field gradients and quadrupole couplings", "method": {"name": "r²SCAN", "program": "our DFT code", "known_error": "In our tests on 74 crystals, none a known magnet or with a U, 83 quadrupole couplings lay typically 10% from the measured ones, but small ones can be far off, and in four salts with nearly degenerate d orbitals Fe's Mössbauer splittings were mostly 1.6 to 3 times too large."}, "notes": ["The gradients are for atoms at rest. Vzz is the tensor's principal value of largest size. A coupling is the size of eQVzz/h, for the isotope's tabulated quadrupole moment Q (Stone, IAEA, INDC(NDS)-0833, 2021).", "Spin–orbit coupling is left out, which can move the gradients at and beside In. In our tests it moved some heavy elements' by next to nothing, and Bi's in Bi₂Se₃ by over half.", "The gradient at Ni is less sure than the known error says. In our repeats of gradients over 0.3 × 10²¹ V/m² that passed our other checks, our DFT code's and VASP's sizes differed by over a quarter at 17 of 48 sites of Ni and 12 of 44 of Ir, against 4% of all others.", "The gradients are those of the magnetic state, whose order, uneven filling of the orbitals or slight distortion can give a site a gradient or an asymmetry that the structure's symmetry forbids. Where it makes a site's atoms differ, the largest is given. An NQR line leaves out the hyperfine field of that order, which would split it."], "caution": "Some of these results are doubtful; see the notes after them.", "values": {"sites": {"Sr": {"Vzz_1e21_V_per_m2": -5.98, "asymmetry": 0.85, "isotope": "87Sr", "quadrupole_coupling_size_MHz": 44.1, "highest_NQR_line_MHz": 6.9}, "Ni": {"Vzz_1e21_V_per_m2": -0.71, "asymmetry": 0.53, "isotope": "61Ni", "quadrupole_coupling_size_MHz": 2.78, "highest_NQR_line_MHz": 1.45}, "In": {"Vzz_1e21_V_per_m2": 5.55, "asymmetry": 0.7, "Vzz_axis": "along c", "isotope": "115In", "quadrupole_coupling_size_MHz": 104, "highest_NQR_line_MHz": 16.6}}}, "structure": {"cell": {"a": 4.287, "b": 5.713, "c": 9.687}, "sites": [["Sr", "4i", 0, 0, 0.3017], ["Ni", "4g", 0, 0.288, 0], ["In", "2b", 0, 0.5, 0.5]], "relaxed_in": "r²SCAN", "starting_structure": "a calculated one from the Alexandria database"}, "ground_state": {"method": "r²SCAN", "program": "our DFT code", "energy_above_hull_meV_per_atom": 114, "magnetic_order": "ferromagnetic", "kind_of_order_is_decided_in_this_method": false}, "notes_on_the_results": {"notes": ["By Löwdin's projections, In's p orbital along the axis of Vzz holds 0.85 electrons, and the two across it 0.80 each on average. These counts move charge from anions to cations, so they compare only between sites with like neighbours, and to about 0.03 electron. In our tests an imbalance of under 0.2 electron followed the gradient poorly.", "At Sr and Ni, a coarser mesh of k-points may change the gradient by up to a quarter, or by 0.04 × 10²¹ V/m² where it is small.", "Where the asymmetry is near 1, Vzz's sign and axis say little.", "The remaining notes are on the crystal's structure and ground state.", "Another structure of this formula, one built by analogy with a form of Sr₂Pd₂In, in space group C2/c, lies 21 meV per atom below the crystal.", "The magnetic order is undecided, since the lowest states are too close to rank with confidence. DFT often gives a metal weak moments that the real one lacks, so this one's may not be real."]}, "run_times": {"this_property": ["Our DFT code, r²SCAN single point with electric field gradients, 2 runs (5 atoms, spin-polarised): 59 s (3,645 k-points) and 1.9 min (1,944 k-points) on 16 vCPUs.", "Our DFT code, r²SCAN single point (5 atoms, 800 k-points, spin-polarised): 3.1 min on 4 vCPUs (Intel Xeon).", "Together these used 58 vCPU-minutes."]}}